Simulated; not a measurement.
{"material": "amorphous SiO₂/largely crystalline HfO₂ with an oxide layer of 50% Gd and 50% Zr", "family": "dipole layers between amorphous silica and largely crystalline hafnia", "design": {"dopant": "Gd", "codopant": "Zr", "share": 50}, "added_cations_1e14_per_cm2": {"Gd": 3.63, "Zr": 3.63}, "method": "Learned potentials made this structure. NEP89 quenched the two films, and PET-MAD relaxed them, and then, with every mass set to 25 u, melted the middle of the stack at 5000 K, held it at 3200 K for 4.5 ps, cooled it to 1400 K in 9 ps and then to 100 K, and relaxed it. r²SCAN in VASP at 420 eV (PAW, Γ point, dipole correction) then relaxed it for up to 12 steps, towards 0.12 eV/Å. Atoms tagged 0 stayed where the potentials put them, and those tagged 2 moved as one body. A threshold shift is the vacuum step of a blank, which is the same stack with a layer of HfO₂, less this stack's. The learned potential is poor for open 4f shells, so it melted Y in place of Gd, and only the DFT relaxation tells the two apart. There Gd is trivalent, with its 4f electrons held in the core, so their levels are left out of the gap. Our DFT code has no PAW file of Eu, Gd or Yb with 4f in the core, so VASP calculated these cells. The undoped ones are our DFT code's.", "check_against_measurements": "This method missed its check: for six elements, differences between mean shifts were 0.32 V off, where 0.25 was allowed and predicting no change gives 0.44. That supports a large change's direction, and not its size. The other quantities are unchecked. Measured with Gd alone, in other stacks: about −0.35 V from a cap of unknown dose, though +0.11 V without the gate's silicon overlayer (Caraveo-Frescas et al., Applied Physics Letters, 2012). No measured shift was compared for Zr.", "limits": "There is no silicon channel, gate metal or fixed charge, and the layer was put at the interface by hand. The potentials have no explicit long-range electrostatics. PET-MAD's energies favour large dipoles more than r²SCAN's do, so it probably exaggerates differences between layers. The slab's free faces can set its gap. The melt's height is fixed by an assumed volume for each oxide, which the added thickness mostly repeats.", "note": "This is one small glass. Its step scatters from glass to glass by 0.6 to 1.2 V, depending on the layer, so only the mean of many is a prediction. A state's shares are of its weight inside VASP's PAW spheres, and another division would give other shares.", "zero_of_the_shifts": "The blank only adds HfO₂ to HfO₂, which should shift nothing, yet its vacuum step lies 0.26 ± 0.05 V from that of the stack with no layer, for an unknown cause. So the zero of these shifts is unsure by about that much, and those from the blank were mostly more negative than the measured ones. This layer's mean shift is negative from the blank and positive from the stack with no layer, so the calculation doesn't show which way it moves a threshold.", "threshold_shift_of_all_cells_V": {"mean": -0.202, "standard_error": 0.063, "cells": 128, "mean_from_the_stack_with_no_layer": 0.063}, "r2SCAN": {"vacuum_step_hafnia_less_silica_eV": -1.243, "slab_gap_eV": 3.992, "highest_filled_state_shares": {"O": 0.88, "Si": 0.0, "Hf": 0.1, "Zr": 0.0, "Gd": 0.01}, "lowest_empty_state_shares": {"O": 0.19, "Si": 0.0, "Hf": 0.2, "Zr": 0.05, "Gd": 0.56}, "threshold_shift_V": 0.098, "largest_force_left_eV_per_angstrom": 0.279, "dopants": {"Gd": {"effective_coordination_number": 5.1, "oxygen_bond_angstrom": 2.248, "share_of_its_oxygens_on_Si": 0.06, "share_of_its_oxygens_on_Hf": 0.75}, "Zr": {"effective_coordination_number": 4.54, "oxygen_bond_angstrom": 2.032, "share_of_its_oxygens_on_Si": 0.53, "share_of_its_oxygens_on_Hf": 0.29}}, "Si_O_Si_bridges": 44, "oxygens_on_one_Si": 9, "O_O_bonds": 0}, "structure_from_the_learned_potentials": {"cell_angstrom": [10.5, 10.5, 29.0], "elements": "O O O O O O O O O Si O O Si Si O Si Si Si O O O O O O O Si O O O O O Si O O O O O O O O O O Si Si Si O Si O O O Si O O O Si Si O O Si Si Si O Si O Si Si O O Si O Si Si O Hf O O Hf Hf Hf O O Hf Hf O O O O Hf O O O O Hf Hf Hf Hf Hf O O O O Hf Hf O O O Hf O Hf O O O Hf Hf O O Hf O O Hf O Hf O O O Hf Hf O O O O O O Hf O O O O O O O O O O Zr Zr O O O Zr O Gd O O O Gd Gd O O O O Zr O Gd O O", "tags": "0110111011010100010100100010011100100001110011011111110100010000010011112111221212211112112211111122211222221222112122222212122111112212221211111111111111111111111111", "positions_angstrom": [[2.528, 2.356, 7.774], [2.812, 7.812, 11.017], [9.302, 0.664, 10.447], [9.384, 2.866, 5.501], [9.554, 10.394, 13.421], [4.168, 5.054, 11.684], [6.857, 10.077, 16.398], [5.701, 1.542, 8.159], [4.686, 2.405, 10.658], [1.644, 7.902, 9.928], [9.777, 0.232, 5.77], [0.588, 6.775, 10.43], [1.121, 2.605, 8.548], [1.313, 2.984, 11.62], [4.651, 5.591, 5.231], [5.046, 5.304, 8.385], [5.757, 1.38, 6.546], [9.814, 9.757, 9.811], [10.267, 6.33, 7.586], [8.382, 2.117, 12.581], [6.161, 8.542, 7.888], [0.676, 4.146, 8.391], [6.923, 0.182, 11.685], [8.3, 8.687, 6.219], [2.06, 7.514, 8.372], [2.782, 2.344, 6.155], [2.798, 2.991, 12.266], [6.246, 7.569, 5.446], [6.214, 5.723, 7.353], [9.044, 8.674, 10.726], [0.895, 9.367, 9.952], [10.161, 5.633, 11.054], [2.756, 3.814, 5.467], [6.211, 10.37, 6.072], [7.272, 2.254, 10.145], [10.495, 1.789, 7.706], [9.468, 9.701, 8.225], [2.093, 6.323, 6.062], [4.251, 1.66, 5.933], [5.444, 8.937, 10.429], [5.573, 3.34, 12.961], [7.225, 7.084, 9.97], [6.706, 8.83, 6.392], [8.045, 3.649, 6.087], [6.036, 9.372, 11.886], [6.432, 2.125, 15.286], [3.29, 5.213, 6.05], [8.999, 6.351, 11.992], [1.331, 2.347, 10.117], [4.794, 6.656, 9.24], [9.84, 1.527, 13.594], [5.702, 4.068, 9.136], [0.373, 2.054, 12.476], [0.597, 4.466, 11.637], [1.117, 7.121, 7.1], [7.999, 1.284, 11.208], [1.428, 1.684, 5.506], [7.371, 4.934, 5.259], [9.78, 4.975, 8.352], [4.332, 3.44, 11.898], [6.162, 5.963, 5.748], [6.855, 2.518, 6.111], [9.676, 9.382, 6.654], [8.59, 4.231, 7.527], [10.389, 1.69, 6.074], [5.915, 7.829, 9.33], [3.717, 4.89, 7.58], [0.492, 8.458, 6.409], [8.081, 7.524, 11.283], [9.235, 5.076, 9.85], [5.814, 2.504, 9.486], [3.934, 9.107, 14.2], [3.563, 8.972, 23.769], [3.671, 3.669, 17.519], [3.455, 2.611, 19.348], [3.625, 2.183, 16.297], [1.814, 2.572, 23.339], [1.815, 7.82, 23.336], [8.716, 6.84, 19.64], [7.066, 6.531, 23.705], [3.532, 7.914, 19.931], [3.564, 5.156, 22.238], [5.315, 7.82, 23.337], [0.098, 2.701, 19.88], [1.081, 2.443, 17.577], [7.101, 0.131, 19.983], [7.024, 5.45, 20.098], [0.068, 10.407, 22.238], [1.954, 5.031, 18.123], [3.6, 5.081, 15.962], [0.062, 3.722, 23.762], [5.313, 9.287, 21.949], [0.06, 4.181, 18.298], [5.295, 1.465, 19.654], [5.227, 6.603, 19.564], [1.786, 1.479, 19.608], [5.24, 0.948, 16.328], [6.943, 7.896, 19.499], [0.065, 6.533, 23.705], [3.566, 1.282, 23.711], [1.815, 4.036, 21.947], [7.279, 9.517, 18.188], [3.52, 9.182, 18.456], [8.817, 9.291, 21.945], [1.817, 1.309, 21.757], [8.818, 6.562, 21.751], [8.814, 2.57, 23.332], [0.065, 8.974, 23.763], [8.857, 1.594, 19.7], [7.062, 3.72, 23.758], [5.311, 1.308, 21.751], [7.066, 1.281, 23.702], [0.156, 9.291, 18.411], [1.879, 6.548, 19.608], [5.314, 6.559, 21.753], [1.891, 10.434, 18.277], [5.313, 2.57, 23.332], [8.814, 4.039, 21.944], [8.82, 1.311, 21.749], [0.064, 5.156, 22.237], [1.817, 6.558, 21.754], [7.065, 10.404, 22.236], [0.065, 0.106, 20.088], [3.565, 3.723, 23.764], [0.058, 7.836, 19.794], [7.064, 5.156, 22.237], [3.565, 10.405, 22.242], [0.101, 5.365, 20.026], [4.146, 9.876, 15.584], [5.266, 5.167, 17.995], [1.848, 7.857, 17.858], [3.577, 0.152, 20.139], [1.817, 9.284, 21.945], [8.816, 7.823, 23.333], [7.104, 2.612, 19.94], [3.564, 6.531, 23.709], [0.065, 1.281, 23.708], [5.312, 4.037, 21.942], [0.083, 9.958, 16.434], [7.065, 8.972, 23.762], [9.003, 0.266, 18.129], [3.582, 5.44, 20.144], [10.498, 5.013, 16.305], [9.11, 2.437, 14.836], [3.294, 6.615, 12.55], [7.203, 3.329, 14.129], [7.167, 5.162, 15.31], [0.627, 1.167, 14.757], [4.908, 7.76, 17.721], [10.147, 1.504, 16.508], [10.476, 7.63, 15.114], [7.106, 4.017, 18.341], [8.791, 5.501, 18.129], [5.558, 2.495, 17.86], [8.86, 8.125, 17.817], [8.948, 6.447, 16.084], [5.253, 6.336, 16.034], [4.346, 7.485, 14.264], [5.162, 10.464, 18.222], [2.356, 9.071, 13.821], [7.013, 8.125, 12.371], [0.483, 9.51, 14.517], [1.92, 6.022, 13.638], [1.701, 6.201, 15.81], [4.868, 9.656, 12.969], [8.96, 2.817, 17.839]]}, "structure_after_r2SCAN": {"cell_angstrom": [10.5, 10.5, 29.0], "elements": "O O O O O O O O O Si O O Si Si O Si Si Si O O O O O O O Si O O O O O Si O O O O O O O O O O Si Si Si O Si O O O Si O O O Si Si O O Si Si Si O Si O Si Si O O Si O Si Si O Hf O O Hf Hf Hf O O Hf Hf O O O O Hf O O O O Hf Hf Hf Hf Hf O O O O Hf Hf O O O Hf O Hf O O O Hf Hf O O Hf O O Hf O Hf O O O Hf Hf O O O O O O Hf O O O O O O O O O O Zr Zr O O O Zr O Gd O O O Gd Gd O O O O Zr O Gd O O", "tags": "0110111011010100010100100010011100100001110011011111110100010000010011112111221212211112112211111122211222221222112122222212122111112212221211111111111111111111111111", "positions_angstrom": [[2.528, 2.356, 7.774], [2.889, 7.806, 10.957], [9.288, 0.584, 10.41], [9.384, 2.866, 5.501], [9.595, 10.091, 13.195], [4.281, 4.935, 11.55], [6.883, 9.547, 16.183], [5.701, 1.542, 8.159], [4.681, 2.313, 10.62], [1.674, 7.864, 9.933], [9.777, 0.232, 5.77], [0.695, 6.683, 10.51], [1.121, 2.605, 8.548], [1.308, 2.897, 11.624], [4.651, 5.591, 5.231], [5.046, 5.304, 8.385], [5.757, 1.38, 6.546], [9.821, 9.685, 9.798], [10.267, 6.33, 7.586], [8.471, 1.975, 12.504], [6.161, 8.542, 7.888], [0.676, 4.146, 8.391], [6.885, 0.148, 11.698], [8.3, 8.687, 6.219], [2.06, 7.514, 8.372], [2.782, 2.344, 6.155], [2.802, 2.962, 12.243], [6.246, 7.569, 5.446], [6.214, 5.723, 7.353], [9.053, 8.57, 10.661], [0.894, 9.307, 9.972], [10.177, 5.578, 11.075], [2.756, 3.814, 5.467], [6.211, 10.37, 6.072], [7.272, 2.213, 10.131], [10.495, 1.789, 7.706], [9.468, 9.701, 8.225], [2.093, 6.323, 6.062], [4.251, 1.66, 5.933], [5.453, 8.906, 10.454], [5.577, 3.187, 12.939], [7.199, 7.031, 9.953], [6.706, 8.83, 6.392], [8.045, 3.649, 6.087], [6.043, 9.308, 11.921], [6.456, 1.586, 15.036], [3.29, 5.213, 6.05], [9.009, 6.309, 11.993], [1.336, 2.311, 10.104], [4.778, 6.654, 9.233], [9.943, 1.187, 13.502], [5.693, 4.053, 9.13], [0.46, 1.88, 12.476], [0.481, 4.32, 11.656], [1.117, 7.121, 7.1], [7.988, 1.197, 11.152], [1.428, 1.684, 5.506], [7.371, 4.934, 5.259], [9.78, 4.975, 8.352], [4.35, 3.334, 11.867], [6.162, 5.963, 5.748], [6.855, 2.518, 6.111], [9.676, 9.382, 6.654], [8.59, 4.231, 7.527], [10.389, 1.69, 6.074], [5.905, 7.818, 9.327], [3.717, 4.89, 7.58], [0.492, 8.458, 6.409], [8.08, 7.454, 11.253], [9.24, 5.106, 9.842], [5.814, 2.488, 9.475], [3.957, 8.763, 14.192], [3.642, 8.408, 23.516], [3.717, 3.152, 17.292], [3.524, 2.062, 19.12], [3.692, 1.681, 16.057], [1.893, 2.007, 23.086], [1.894, 7.256, 23.083], [8.783, 6.312, 19.429], [7.145, 5.967, 23.452], [3.604, 7.374, 19.624], [3.642, 4.592, 21.985], [5.393, 7.255, 23.084], [0.17, 2.141, 19.673], [1.208, 1.933, 17.407], [7.184, -0.413, 19.764], [7.096, 4.912, 19.858], [0.146, 9.843, 21.985], [2.038, 4.509, 17.914], [3.69, 4.56, 15.745], [0.141, 3.158, 23.509], [5.392, 8.723, 21.696], [0.155, 3.662, 18.11], [5.347, 0.946, 19.439], [5.303, 6.078, 19.34], [1.856, 0.931, 19.382], [5.304, 0.469, 16.16], [7.024, 7.362, 19.302], [0.144, 5.968, 23.452], [3.644, 0.718, 23.458], [1.894, 3.472, 21.694], [7.313, 8.986, 17.978], [3.605, 8.682, 18.165], [8.895, 8.726, 21.692], [1.895, 0.745, 21.504], [8.896, 5.997, 21.498], [8.893, 2.005, 23.078], [0.144, 8.41, 23.51], [8.923, 1.053, 19.479], [7.14, 3.156, 23.505], [5.39, 0.744, 21.498], [7.144, 0.716, 23.449], [0.223, 8.752, 18.178], [1.975, 6.019, 19.374], [5.393, 5.994, 21.5], [1.946, 9.894, 18.05], [5.391, 2.006, 23.079], [8.892, 3.475, 21.691], [8.899, 0.747, 21.496], [0.142, 4.591, 21.984], [1.896, 5.994, 21.5], [7.143, 9.84, 21.983], [0.137, -0.452, 19.848], [3.643, 3.159, 23.511], [0.142, 7.273, 19.522], [7.142, 4.592, 21.983], [3.643, 9.841, 21.989], [0.204, 4.811, 19.817], [4.066, 9.355, 15.679], [5.297, 4.663, 17.781], [1.922, 7.325, 17.594], [3.645, -0.396, 19.893], [1.896, 8.72, 21.692], [8.894, 7.258, 23.08], [7.166, 2.061, 19.68], [3.643, 5.967, 23.455], [0.143, 0.717, 23.455], [5.391, 3.473, 21.689], [0.132, 9.436, 16.214], [7.144, 8.408, 23.509], [9.062, -0.268, 17.913], [3.663, 4.905, 19.913], [10.604, 4.521, 16.118], [9.178, 1.972, 14.788], [3.36, 6.475, 12.389], [7.243, 2.925, 14.028], [7.254, 4.646, 15.265], [0.714, 0.698, 14.607], [5.077, 7.277, 17.516], [10.245, 0.995, 16.368], [10.542, 7.171, 14.873], [7.18, 3.501, 18.068], [8.916, 4.976, 17.95], [5.598, 1.964, 17.626], [8.906, 7.612, 17.617], [9.046, 5.98, 15.913], [5.348, 5.861, 15.8], [4.43, 7.17, 14.123], [5.257, 9.959, 18.042], [2.412, 8.7, 13.706], [7.044, 8.072, 12.356], [0.475, 9.059, 14.284], [2.007, 5.728, 13.408], [1.806, 5.74, 15.605], [4.922, 9.511, 13.085], [9.073, 2.293, 17.652]]}, "run_times": ["melt and quench of 2 cells with the learned potential PET-MAD, 64 runs (166 atoms): 2,068 to 4,930 s each on 4 vCPUs (AMD EPYC, Intel Xeon).", "r²SCAN relaxation in VASP, 128 runs (166 atoms): 1,004 to 11,550 s each on 16 vCPUs (AMD EPYC, Intel Xeon).", "HSE06 single point in VASP, 4 runs (166 atoms): 1,607 to 2,056 s each on 16 vCPUs (AMD EPYC, Intel Xeon)."]}